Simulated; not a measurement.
{"formula": "Mg2NiO4", "space_group": "Imma", "property": "surface energy and band edges", "of": {"face": "(0 0 1)", "terminations": ["Ni2O4, with Mg at 1.20 Å beneath it as cut", "Mg, with 2 O at 0.67 Å beneath it as cut"]}, "method": {"name": "r²SCAN+U (U = 2.4 eV on Ni) on a slab", "program": "dft"}, "notes": ["The cut breaks 11.9 Mg–O (2.04 to 2.10 Å) and 6.0 Ni–O (1.87 Å) bonds per nm², for the two new faces together.", "The slab's two sides differ, so its energy and stress are their means, and any pair of numbers is in the order of the terminations.", "With a U, the d or f electrons at a face may have several states, and no other was sought.", "The slab is bare and stoichiometric. A learned potential (PET-OMat) chose its cut.", "The remaining notes are on the crystal's structure and ground state.", "In a compound of low-spin Fe, Co or Ni without moments, the gap in r²SCAN+U can be too wide as well as too narrow."], "caution": "Some of these results are doubtful; see the notes after them.", "values": {"mean_surface_energy_J_per_m2": null, "ionisation_energy_eV": null, "electron_affinity_eV": null}, "structure": {"cell": {"a": 5.778, "b": 5.806, "c": 8.367}, "sites": [["Mg", "4a", 0, 0, 0], ["Mg", "4e", 0, 0.25, 0.6069], ["Ni", "4c", 0.25, 0.25, 0.25], ["O", "8h", 0, 0.0339, 0.2494], ["O", "8i", 0.2349, 0.25, 0.0271]], "relaxed_in": "r²SCAN+U (U = 2.4 eV on Ni)", "starting_structure": "a guess, made by putting other elements into another crystal's structure, and relaxing or resizing it with learned potentials", "slab": {"atoms": 70, "thickness_A": 20.9, "surface_cell": {"a": 5.78, "b": 5.81, "gamma": 90.0}}}, "ground_state": {"method": "r²SCAN+U", "program": "dft", "energy_above_hull_meV_per_atom": 95, "magnetic_order": "none"}, "notes_on_the_results": {"notes": ["As cut, the slab has an electric field inside, from a polar cut or from charge that passes between its sides, and it wasn't relaxed. Another termination of this face needn't have one. Such a field tilts a slab's levels, and makes its energy depend on its thickness. So its figures are unreliable, and none is given as a value."], "on_the_method": {"known_error": "None applies, since it gives no value."}}, "run_times": {"this_property": ["The learned potential PET-OMat, first guess at the structure, which DFT may not use (14 atoms): 10 s on 4 vCPUs (AMD EPYC).", "The learned potential PET-OMat, screening and relaxations of candidate slabs, 3 runs (at most 128 atoms): from 81 s (1 face) to 13 min (12 faces) on 16 vCPUs (AMD EPYC), summing to 17 min.", "r²SCAN+U single point, 14 runs: from 10 s (28 atoms, 144 k-points) to 5.9 min (112 atoms, 60 k-points, cell with vacuum) on 16 vCPUs (AMD EPYC), summing to 24 min.", "r²SCAN+U single point, 3 runs (14 atoms): from 24 s to 37 s (both of those: 225 k-points) on 4 vCPUs (AMD EPYC), summing to 94 s.", "r²SCAN+U relaxation in a fixed cell, 2 runs (9 k-points, cell with vacuum): 81 s (84 atoms, 10 steps) and 2.1 min (140 atoms, 6 steps) on 16 vCPUs (AMD EPYC).", "r²SCAN+U single point with band energies (140 atoms, 16 k-points, bands at 16 k-points, cell with vacuum): 4.0 min on 16 vCPUs (AMD EPYC).", "r²SCAN+U single point with band energies (14 atoms, 5×5×5 k-mesh, bands at 1 k-point): 13 s on 4 vCPUs (AMD EPYC).", "HSE06 single point with band energies (14 atoms, 5×5×5 k-mesh, bands at 4 k-points): 23 s on 16 vCPUs (AMD EPYC).", "HSE06 single point (84 atoms, 4 k-points, cell with vacuum): 2.1 min on 16 vCPUs (AMD EPYC).", "Together these used 14 vCPU-hours.", "These runs were for 5 cuts of its faces together."]}}